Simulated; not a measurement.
{"formula": "Ba3MnNb2O9", "space_group": "P-3m1", "property": "orbital make-up of the electronic states", "method": {"name": "r²SCAN+U (U = 1.7 eV on Mn), with Löwdin's projections of the states", "program": "our DFT code", "known_error": "In our tests on eleven compounds of Cr to Ni, VASP's U, which acts on other orbitals than our DFT code's, gave the d states 1 to 9 points more of the valence edge, in one made the lowest empty state another band's, and moved the d states' centre up by up to 0.4 eV and the anion's p down by up to 0.6 in the five where those were compared, while another choice of orbitals often changes a share by 10 to 60% of itself."}, "notes": ["Our DFT code projects the states on free atoms' orbitals, made orthogonal by Löwdin's method, and our own script averages over energy, so counts and shares are approximate.", "A shell's centre is the mean energy of the middle 80% of its filled states, over all its element's atoms, and its marks are the means around their 10% and 90% points. Its count includes its share of the bonds, so a formally empty shell has one too.", "What a shell has below the lowest energy that is counted, as in the 2s bands of N, O and F, is left out, so its count can be short.", "Energies are from the valence-band top, and states are counted down to −12 eV, or −17 for Ba 5p. A shell may have gaps between its marks, so its centre is a mean and needn't be a level. Weight in a distant band can pull a mark far out, and the centre too.", "The U lowers the filled states of the shell that it acts on and raises the empty ones, so these figures depend on its size.", "The shares of the highest filled and the lowest empty state are means over any states that are degenerate with them. Those within 0.3 eV can differ, since a flatter band nearby can outweigh that state.", "The rest of the states lies in shells that aren't named, such as most elements' outer s, or in no orbital, as between the atoms. Most metals' empty p shells aren't projected on, so their neighbours' counts and shares take in part of that weight.", "The empty d shell of Ba is projected on for the shares, and not for the counts.", "The d shell of Ba is wide enough to take in part of the neighbours' states, so its weight in the filled states can be too high.", "These states are calculated without spin–orbit coupling, which would split Ba 5p.", "The remaining notes are on the crystal's structure and ground state.", "In our tests on oxides of divalent Mn or Ni, the gap in r²SCAN with a U was mostly too narrow, by up to 1.8 eV.", "r²SCAN+U can choose the wrong magnetic order, or give one to a crystal that really has none."], "structure": {"cell": {"a": 5.831, "c": 7.169}, "sites": [["Ba", "1a", 0, 0, 0], ["Ba", "2d", "1/3", "2/3", 0.3338], ["Mn", "1b", 0, 0, 0.5], ["Nb", "2d", "1/3", "2/3", 0.8252], ["O", "3e", 0.5, 0, 0], ["O", "6i", 0.1739, 0.8261, 0.6791]], "relaxed_in": "r²SCAN+U (U = 1.7 eV on Mn)", "starting_structure": "a measured one from the Crystallography Open Database"}, "values": {"filled_shells": {"Ba 5p": {"electrons_per_atom": 5.9, "centre_eV": -11.8, "lower_mark_eV": -12.1, "upper_mark_eV": -10.6}, "Mn 3d": {"electrons_per_atom": 5.2, "centre_eV": -2.33, "lower_mark_eV": -4.8, "upper_mark_eV": -0.2}, "Nb 4d": {"electrons_per_atom": 2.6, "centre_eV": -4.65, "lower_mark_eV": -5.8, "upper_mark_eV": -3.4}, "O 2p": {"electrons_per_atom": 5.1, "centre_eV": -3.24, "lower_mark_eV": -5.3, "upper_mark_eV": -1.7}}, "shares_within_0.3_eV_of_the_valence_band_top_percent": {"Mn 3d": 54, "O 2p": 37, "Nb 4d": 3, "the rest": 6}, "shares_within_0.3_eV_of_the_conduction_band_bottom_percent": {"Nb 4d": 68, "O 2p": 15, "Ba 5d": 7, "Mn 3d": 5, "the rest": 4}, "shares_of_the_highest_filled_state_percent": {"Mn 3d": 51, "O 2p": 43, "Nb 4d": 1, "the rest": 5}, "shares_of_the_lowest_empty_state_percent": {"Nb 4d": 68, "O 2p": 12, "Mn 3d": 7, "Ba 5d": 7, "the rest": 5}}, "ground_state": {"method": "r²SCAN+U", "program": "our DFT code", "energy_above_hull_meV_per_atom": 0, "magnetic_order": "antiferromagnetic"}, "notes_on_the_results": {"notes": ["The highest energy at which Ba 5p holds most of the states is −11.46 eV, and the next band begins 5.30 eV above that."]}, "run_times": {"this_property": ["Our DFT code, r²SCAN+U single point with density of states, 2 runs (30 atoms, 5×5×5 k-mesh, 11×11×11 k-mesh for the density of states, spin-polarised): 2.6 to 5.0 min each on 16 vCPUs.", "Of these, the runs added for the analysis of the shells used 79 vCPU-minutes.", "Of these, the runs added for the analysis of the band edges used 41 vCPU-minutes."]}}